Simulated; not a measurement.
{"formula": "GaAsO4", "space_group": "C222_1", "property": "phonon spectrum", "method": {"name": "harmonic phonons by finite displacements in r²SCAN", "program": "The DFT code for the forces and phonopy 4.13 for the interpolation, with our own scripts for the force constants and sums", "known_error": "In our tests of r²SCAN on insulators without moments, the highest optical frequency at Γ, without any longitudinal shift, was typically 1.3% from the measured one (91 crystals) and the entropy at 298 K 1.2% (62), with nine in ten within about 6 and 4%, but one soft polar mode was 30% too low."}, "notes": ["The force constants are from frozen waves at 10 distinct wavevectors, on a superlattice that is at least 14 Å across.", "The LO–TO splitting is from Born charges and ε∞ found by perturbation theory with r²SCAN.", "The optical frequencies at Γ are without the shift of the longitudinal modes.", "The sums over the modes are given whether or not the crystal survives to each temperature, and leave out anharmonicity and thermal expansion.", "An instability between the calculated wavevectors could be missed, as could a weak one to a uniform strain.", "The Debye temperature is that of a Debye spectrum with the same mean frequency, and can lie far from the usual one, which rests on the sound waves.", "The dispersion's lines are in the reciprocal axes of the conventional cell, and run from Γ up to the wave that doubles the primitive cell. A point with * is interpolated, which is least sure for the lowest branches, and can make a real mode imaginary. At ζ = 0 the longitudinal modes have their shift for that direction.", "Wavevectors q are in the reciprocal axes of the conventional cell.", "The remaining notes are on the crystal's structure and ground state.", "A real form can lie above another if it is made at high pressure or temperature. DFT can also misrank two forms, as r²SCAN puts rutile above anatase, and hcp Co above bcc.", "The gap in r²SCAN is typically 20 to 30% too narrow, by our tests."], "caution": "The crystal's structure or ground state is in some doubt; see the notes after the results.", "values": {"has_imaginary_modes": false, "highest_frequency_cm-1": 967, "optical_frequencies_at_gamma_cm-1": [67, 99, 125, 126, 144, 153, 176, 207, 231, 245, 249, 258, 265, 298, 316, 323, 328, 423, 449, 465, 516, 534, 543, 553, 578, 848, 854, 855, 855, 872, 919, 924, 955], "highest_longitudinal_frequency_at_gamma_cm-1": 967, "frequencies_at_zone_boundary_cm-1": {"q = (1/2, 1/2, 1/2)": [43, 43, 46, 46, 123, 123, 155, 155, 164, 164, 201, 201, 248, 248, 268, 268, 299, 299, 319, 319, 443, 443, 513, 513, 542, 542, 569, 569, 852, 852, 863, 863, 916, 916, 951, 951], "q = (1/2, 1/2, 0)": [48, 51, 85, 88, 109, 110, 126, 128, 175, 183, 204, 214, 244, 249, 260, 269, 300, 308, 314, 326, 441, 452, 505, 518, 539, 549, 557, 568, 851, 854, 862, 869, 917, 918, 943, 958], "q = (1, 0, 0)": [54, 56, 63, 64, 138, 147, 149, 151, 156, 165, 178, 211, 231, 251, 273, 275, 287, 306, 306, 310, 472, 476, 515, 521, 526, 548, 563, 568, 857, 860, 864, 866, 917, 917, 948, 953], "q = (0, 0, 1/2)": [58, 58, 60, 60, 93, 93, 123, 123, 178, 178, 222, 222, 246, 246, 257, 257, 308, 308, 329, 329, 428, 428, 499, 499, 541, 541, 587, 587, 850, 850, 856, 856, 921, 921, 955, 955], "q = (1, 0, 1/2)": [89, 89, 95, 95, 101, 101, 112, 112, 182, 182, 210, 210, 246, 246, 268, 268, 294, 294, 306, 306, 471, 471, 512, 512, 539, 539, 573, 573, 859, 859, 866, 866, 917, 917, 949, 949]}, "dispersion_cm-1": {"(ζ, 0, 0)": {"ζ = 0": [0, 0, 0, 67, 99, 126, 130, 144, 153, 176, 207, 231, 245, 249, 258, 297, 310, 316, 323, 328, 423, 449, 490, 516, 534, 543, 553, 582, 849, 855, 855, 872, 919, 924, 936, 967], "ζ = 1/2": [45, 49, 70, 92, 105, 121, 130, 135, 152, 175, 202, 224, 242, 249, 259, 280, 304, 306, 317, 319, 451, 458, 499, 525, 528, 552, 558, 569, 855, 856, 859, 869, 917, 920, 942, 959], "ζ = 1": [54, 56, 63, 64, 138, 147, 149, 151, 156, 165, 178, 211, 231, 251, 273, 275, 287, 306, 306, 310, 472, 476, 515, 521, 526, 548, 563, 568, 857, 860, 864, 866, 917, 917, 948, 953]}, "(0, ζ, 0)": {"ζ = 0": [0, 0, 0, 67, 99, 125, 126, 145, 153, 176, 207, 245, 246, 258, 265, 265, 298, 316, 323, 342, 423, 465, 482, 516, 534, 543, 553, 578, 849, 854, 855, 872, 915, 924, 954, 955], "ζ = 1/2": [46, 49, 72, 86, 109, 113, 125, 142, 150, 182, 206, 228, 236, 253, 257, 274, 293, 312, 316, 327, 445, 482, 486, 525, 528, 546, 556, 575, 852, 856, 861, 870, 916, 920, 950, 953], "ζ = 1": [54, 56, 63, 64, 138, 147, 149, 151, 156, 165, 178, 211, 231, 251, 273, 275, 287, 306, 306, 310, 472, 476, 515, 521, 526, 548, 563, 568, 857, 860, 864, 866, 917, 917, 948, 953]}, "(0, 0, ζ)": {"ζ = 0": [0, 0, 0, 67, 99, 125, 126, 144, 153, 189, 207, 231, 245, 249, 258, 265, 298, 316, 326, 328, 423, 449, 465, 518, 534, 553, 578, 591, 849, 854, 855, 856, 919, 924, 954, 955], "ζ = 1/4*": [33, 35, 37, 69, 104, 107, 113, 145, 160, 188, 213, 229, 243, 249, 259, 261, 301, 314, 328, 329, 424, 437, 480, 513, 536, 548, 582, 590, 849, 852, 856, 856, 919, 924, 954, 955], "ζ = 1/2": [58, 58, 60, 60, 93, 93, 123, 123, 178, 178, 222, 222, 246, 246, 257, 257, 308, 308, 329, 329, 428, 428, 499, 499, 541, 541, 587, 587, 850, 850, 856, 856, 921, 921, 955, 955]}}, "density_of_states": {"bin_width_cm-1": 50, "percent_of_modes": [3, 9, 10, 6, 8, 10, 9, 0, 3, 4, 10, 6, 0, 0, 0, 0, 0, 11, 8, 3]}, "mean_frequency_cm-1": 419, "mean_frequency_by_element_cm-1": {"Ga": 246, "As": 334, "O": 483}, "debye_temperature_of_the_mean_frequency_K": 804, "widest_gap_cm-1": 257, "branch_groups": [{"branches": 20, "range_cm-1": [0, 342], "kinetic_energy_percent": {"O": 55, "Ga": 24, "As": 21}}, {"branches": 8, "range_cm-1": [423, 591], "kinetic_energy_percent": {"O": 74, "Ga": 14, "As": 12}}, {"branches": 4, "range_cm-1": [848, 872], "kinetic_energy_percent": {"O": 85, "As": 14}}, {"branches": 2, "range_cm-1": [915, 924], "kinetic_energy_percent": {"O": 96}}, {"branches": 2, "range_cm-1": [936, 967], "kinetic_energy_percent": {"O": 86, "As": 13}}], "zero_point_energy_meV_per_atom": 77.9, "vibrational_free_energy_meV_per_atom": {"50 K": 78, "100 K": 75, "200 K": 65, "298 K": 48, "600 K": -39, "1000 K": -207}, "vibrational_entropy_J_per_K_mol_atoms": {"50 K": 2.2, "100 K": 6.2, "200 K": 13.8, "298 K": 20.1, "600 K": 34.2, "1000 K": 46.0}, "isochoric_heat_capacity_J_per_K_mol_atoms": {"50 K": 3.7, "100 K": 8.1, "200 K": 14.0, "298 K": 17.6, "600 K": 22.3, "1000 K": 23.9}, "isochoric_specific_heat_at_298_K_J_per_g_K": 0.505, "mean_on_site_force_constant_N_per_m": {"Ga": 380, "As": 818, "O": 307}, "rms_displacement_along_one_axis_at_298_K_Å": {"Ga": 0.103, "As": 0.098, "O": 0.129}, "rms_displacement_along_one_axis_at_0_K_Å": {"Ga": 0.042, "As": 0.039, "O": 0.064}, "rms_displacement_by_axis_at_298_K_Å": {"Ga": {"a": 0.105, "b": 0.105, "c": 0.1}, "As": {"a": 0.101, "b": 0.097, "c": 0.096}, "O": {"a": 0.135, "b": 0.135, "c": 0.116}}}, "measured": ["Measured on GaAsO4 (P3121): heat capacity 118.26 J/(mol K), or 19.71 J/(K·mol of atoms) (298 K).", "Measured on GaAsO4 (P3121): heat capacity 118.26 J/(mol K) (298 K).", "Measured on GaAsO4 (P3121): heat capacity 19.71 J/(K·mol of atoms) (298 K)."], "structure": {"cell": {"a": 7.045, "b": 7.067, "c": 7.144}, "sites": [["Ga", "4a", 0.1755, 0, 0], ["As", "4b", 0, 0.3291, 0.25], ["O", "8c", 0.0215, 0.2025, 0.0515], ["O", "8c", 0.1922, 0.4671, 0.282]], "relaxed_in": "r²SCAN", "starting_structure": "a calculated one from the Materials Project"}, "ground_state": {"method": "r²SCAN", "program": "dft", "energy_above_hull_meV_per_atom": 13, "magnetic_order": "none"}, "notes_on_the_results": {"notes": ["The zone's boundary is listed only where a wave doubles the cell. The softest mode there has 42% of its kinetic energy on O, 33% on As and 25% on Ga. O moves furthest.", "The remaining notes are on the crystal's structure and ground state.", "The crystal lies 13 meV per atom above another structure of this formula, a measured one (COD 1518033) in space group P3_121."]}, "run_times": {"this_property": ["r²SCAN single point, 85 runs: from 9 s (12 atoms, 64 k-points) to 31 s (24 atoms, 32 k-points) on 4 vCPUs (AMD EPYC), summing to 31 min.", "r²SCAN single point, 38 runs (48 atoms, 16 k-points): 12 to 23 s each on 16 vCPUs (AMD EPYC), summing to 11 min.", "r²SCAN DFPT permittivity and Born charges with their ground state (12 atoms, 72 k-points, further k-points of its own for the field's response): 81 s on 4 vCPUs (Intel Xeon).", "phonopy, phonon spectrum and thermal properties from given force constants (12 atoms): 3 s on 4 vCPUs (AMD EPYC).", "phonopy, phonon density of states from given force constants (12 atoms): 3 s on 4 vCPUs (AMD EPYC).", "phonopy, phonon dispersion from given force constants (12 atoms): 2 s on 4 vCPUs (AMD EPYC).", "Together these used 5.1 vCPU-hours."]}}